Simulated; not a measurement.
{"step": "Ir(MeCp)* + H* → Ir* + MeCpH*", "abbreviations": {"MeCpH": "1-methylcyclopentadiene, C6H8", "MeCp": "methylcyclopentadienyl, C6H7"}, "face": "Ir(100)", "about": "Part of a network of reactions for the thermal atomic layer deposition of Ir on itself. The slab was cut from the crystal at rev-vdW-DF2's lattice (a = 3.859 Å), and is 7.7 Å thick, with its lowest 60% of atoms held. In rev-vdW-DF2 its surface energy is 22% above that of the lowest face that was tried, (111). In rev-vdW-DF2's tests of this slab with Cl, CO and an adatom, a finer k-mesh than the energies' moved an energy of adsorption by up to 0.009 eV (0.5%), a wider cell (where the site was the same) by 0.02 eV (0.9%), and more held layers by 0.06 eV (3.3%), where the percentages are of those energies' mean size. This face is as it was cut. A real clean Ir(100) takes on a denser, nearly hexagonal top layer, which many adsorbates undo, and which wasn't calculated.", "method": "Plane-wave PAW DFT in our DFT code. rev-vdW-DF2 made the structures and vibrations, from starts that learned potentials proposed, and r²SCAN+rVV10, optB88-vdW and RPBE are single points on those structures. optB88-vdW is close kin to rev-vdW-DF2, so their agreement shows little, and RPBE has no dispersion, so it binds large fragments too weakly. A star marks what is adsorbed. Each fragment is alone in its cell on a clean face, where a film that grows is crowded and rough. Energies are electronic, with no zero-point energy unless they say so. The slab is Ir80, with its lowest 48 atoms held, in a cell of 1.19 nm² by 25 Å, with a dipole correction. Its k-mesh is 2×2 shifted for structures and 3×3 shifted for energies, which are extrapolated from a Gaussian smearing of 0.2 eV. Each energy had a search for lower electronic states. rev-vdW-DF2's also tested for a magnet, and the other methods have spin only where it found one. Wavenumbers are with the slab held still, so by the reduced mass the stretch of a bond to one of its atoms is too low, by up to about half where that atom is much the lighter. Reactants and products are each at their lowest found, and apart, from runs that aren't among those timed here. Atoms count as bonded within 1.22 times the sum of their covalent radii plus 0.1 Å, and hollows of different stacking aren't told apart.", "search": "The learned potential PET-MAD began 64 scans, and refined the lowest, which it also tried at 24 other places. Another learned potential climbed from 32 copies of the lowest tops. DFT tried 2 of the lowest paths, and a lower one may exist. Moves between sites and conformers are taken to be faster than the step. One calculator jumped between all these structures, which is the likely cause of any warning on its trajectory's energy.", "known_errors": ["Against 15 barriers of small molecules on Ru, Rh, Ir and NiAl, derived from measurements (three are those of functionals that match molecular beams, one of them RPBE), the mean absolute error was 0.41 eV (46% of the mean size) in rev-vdW-DF2, 0.50 (55%) in r²SCAN+rVV10, 0.35 (39%) in optB88-vdW and 0.16 (18%) in RPBE. On average rev-vdW-DF2 put the 7 from the gas 0.56 eV (77%) too low, the 5 splittings on the surface 0.29 eV (31%) too low and the 3 recombinations 0.28 eV (22%) too high. In rev-vdW-DF2, 29 differences between them of over 0.2 eV (0.87 on average) were 58% off, and 86% had the right sign. So rev-vdW-DF2 missed our pass mark (0.2 eV and 25%, with differences under 50% off and 85% right in sign). RPBE met it. Trends between faces are barely tested. No measured case had a halogen, a precursor or a large ligand, or was on Mo or a silicide.", "In all 26 whole reactions that were checked against tabulated enthalpies (of metal halides, carbonyls and RuO₄), all four methods put the way from the gaseous precursor to the film too far uphill, by a mean 1.6 to 1.9 eV a molecule (47% to 57% of the mean size). Their spread doesn't show this error, and how it's shared among the steps is unknown.", "A random 162 steps were searched again on PET-MAD alone, about three times as hard and from another seed. In rev-vdW-DF2 its top was over 0.1 eV lower (about 14% of a typical barrier) in 24, and that much higher in 11. Only 10 of the lower ones were converged saddles that lead to the products, and those were at most 0.5 eV lower.", "As a test of the program alone, VASP made r²SCAN+rVV10 single points on the same structures for 1099 steps of smaller fragments without spin. Its barriers differed from our DFT code's by a mean 0.004 eV (0.6% of their mean size), and by at most 0.03."], "outcome": "On the lowest proposed path DFT couldn't converge this step's saddle, so the barrier is only an estimate, which may be too high or too low. The top is no stationary point: DFT relaxed it with its reacting coordinates held where PET-MAD's path was highest, and with springs on any other bond within the adsorbate that was about to part. ", "reaction_energy_eV": {"rev-vdW-DF2": 0.66, "r²SCAN+rVV10": 0.81, "optB88-vdW": 0.64, "RPBE": 1.24, "range": "0.60 eV, 72% of their mean size (0.17 eV without RPBE)", "signs": "agree"}, "in_rev-vdW-DF2": {"apart": {"Ir(MeCp)*": "Ir to 4 Ir", "H*": "H to 2 Ir", "Ir*": "Ir to 4 Ir", "MeCpH*": "C to 1 Ir (×4)"}, "at_the_top": {"bonds_to_the_slab_Å": {"Ir1–Ir(s)": [2.5, 2.51, 2.65, 2.66], "C6–Ir(s)": [2.25], "C9–Ir(s)": [2.21], "C11–Ir(s)": [2.16], "C13–Ir(s)": [2.18]}, "own_bonds_Å": {"C2–C6": 1.51, "Ir1–C7": 2.45, "C6–C7": 1.52, "C7–C9": 1.52, "C9–C11": 1.45, "C6–C13": 1.45, "C11–C13": 1.49, "Ir1–H15": 1.63}, "bader_charge_e": -0.12, "bader_charges_e": {"Ir1": -0.01, "C2": 0.03, "C6": -0.06, "C7": -0.07, "C9": -0.09, "C11": -0.09, "C13": -0.1}, "work_function_eV": {"clean": 5.81, "with_it": 4.63}, "d_band_centre_of_the_bonded_atoms_when_clean_eV": -2.02, "largest_move_of_a_slab_atom_Å": 0.2, "wavenumbers_cm-1": "861i 63 91 123 135 149 156 212 226 299 306 365 401 419 572 592 622 712 802 816 845 903 924 955 987 1004 1035 1116 1141 1174 1186 1266 1276 1333 1357 1412 1423 2093 2809 2894 2968 2996 3042 3055 3092"}}, "run_times": ["a search for a fragment's poses with the learned potential PET-MAD (94 atoms): 675 s on 16 vCPUs (Intel Xeon).", "a search for a step's saddles with the learned potential PET-MAD (95 atoms): 4,703 s on 16 vCPUs (AMD EPYC).", "rev-vdW-DF2 search for a saddle and its ends in our DFT code, with the learned potential PET-MAD choosing the steps (95 atoms): 4,160 s on 16 vCPUs (AMD EPYC).", "rev-vdW-DF2 relaxation of a slab in our DFT code (80 atoms): 58 s on 16 vCPUs (Intel Xeon).", "rev-vdW-DF2 single point on a slab in our DFT code, with a search for lower electronic states, 3 runs (80 to 95 atoms): 29 to 641 s each on 16 vCPUs (AMD EPYC).", "r²SCAN+rVV10 single point on a slab in our DFT code, with a search for lower electronic states, 2 runs (80 to 95 atoms): 193 to 694 s each on 16 vCPUs (AMD EPYC, Intel Xeon).", "optB88-vdW single point on a slab in our DFT code, with a search for lower electronic states, 2 runs (80 to 95 atoms): 49 to 155 s each on 16 vCPUs (AMD EPYC, Intel Xeon).", "RPBE single point on a slab in our DFT code, with a search for lower electronic states, 2 runs (80 to 95 atoms): 56 to 129 s each on 16 vCPUs (AMD EPYC, Intel Xeon).", "searches for saddles and their ends with a learned potential, and not DFT (95 atoms): 29 s on one shared H100.", "rev-vdW-DF2 force constants of an adsorbate by finite differences in our DFT code, 3 runs (95 atoms): 896 to 1,189 s each on 16 vCPUs (Intel Xeon)."]}